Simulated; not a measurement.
{"formula": "KCuF3", "space_group": "P4/mbm", "property": "lattice thermal conductivity", "of": {"temperature_K": 600}, "method": {"name": "the phonons' Boltzmann equation with three-phonon, four-phonon and isotope scattering but none by spins, and wave-like tunnelling between branches, on forces from r²SCAN", "program": "The DFT code, phono3py 4.13 and FourPhonon 1.3, with our own scripts for the force constants", "known_error": "In our tests near 300 K, some in PBEsol, crystals that were too anharmonic for this method or had imaginary modes came out at 0.3 to 4 times the measured value."}, "notes": ["The crystal is taken as perfectly ordered, and any mixing of its elements on one kind of site, as in a solid solution, would usually lower the conductivity, and greatly if their masses differ widely.", "The forces are those of the antiferromagnetic state that was calculated, at 0 K. Heat that the spins carry is left out, and so is their scattering of phonons. That scattering would lower the lattice's part, above all where the spins are disordered. In our test at 300 K, MnF₂, MnO and MnTe, and NiO and Fe₂O₃ with a U, came out at 0.7 to 1.4 times their measured conductivities, but Cr₂O₃ at 3.4 times.", "An element's sites are numbered in the order in which the structure lists them.", "Wavevectors q are in the reciprocal axes of the conventional cell.", "The remaining notes are on the crystal's structure and ground state.", "r²SCAN can choose the wrong magnetic order, or give one to a crystal that really has none."], "caution": "Some of these results are doubtful; see the notes after them.", "structure": {"cell": {"a": 5.827, "c": 3.907}, "sites": [["K", "2a", 0, 0, 0], ["Cu", "2c", 0, 0.5, 0.5], ["F", "2d", 0, 0.5, 0], ["F", "4h", 0.2288, 0.7288, 0.5]], "relaxed_in": "r²SCAN", "starting_structure": "a calculated one from the Materials Project"}, "values": {"conductivity_W_per_m_K": null}, "ground_state": {"method": "r²SCAN", "program": "dft", "energy_above_hull_meV_per_atom": 0, "magnetic_order": "antiferromagnetic"}, "notes_on_the_results": {"notes": ["The conductivity isn't settled, since in displacements as large as thermal motion's at 600 K the cubic forces are 34.7% of the harmonic ones, and we trust force constants of the lattice at rest only up to 30%. The fitted force constants give no imaginary phonon.", "Its phonons' widths are on average 15.8% of their frequencies, counting none as over 100%, where we trust this perturbation theory only up to 8%. Without four-phonon scattering, whose calculated rates are unsure once they are so high, the mean width would be 7.5%. The solution itself came to 1.16 W/(m K), as a mean over directions. That and the figures below may be far off, and count as no values. In our tests, crystals that were too anharmonic mostly came out at 0.4 to 0.9 times their measured conductivities, but CuI at 4 times. The force constants were fitted to the forces in 44 randomly displaced supercells, with Born charges found by perturbation theory with PBEsol+U, on the crystal as relaxed in that, with a U of 7 eV on Cu.", "By direction, the solution came to 1.02 W/(m K) in the plane of a and b, and 1.44 along c.", "The heat capacity is 3.03 MJ/(m³ K). In displacements as large as classical thermal motion's, the cubic forces are 35% of the harmonic ones. The strongest bonds set that figure, which says little of a loosely held atom. Over all the modes, most of which carry little heat, the phonons' widths are on average 15.8% of their frequencies, and would be 7.5% without four-phonon scattering. Four-phonon collisions make 32% of the scattering of those that carry the heat.", "Half of the heat is carried by phonons below 75 cm⁻¹, and nine tenths below 368, in a spectrum that reaches 548. Half is carried by free paths of over 1.5 nm, in modes that hold 2.5% of the heat capacity. Half is carried by phonons that are faster than 2.6 km/s, and half by those that live longer than 0.64 ps. These medians follow whichever modes still carry the heat, so more scattering can raise them.", "By frequency, in steps of 50 cm⁻¹ from zero, the shares of the heat are 31, 30, 12, 6, 2, 4, 4, 3 and 3%, with 5% above 450. By branch, counted from the lowest at each wavevector, the first 6 carry 18, 18, 22, 5, 3 and 0%, and the other 24 together 34%.", "These are the 8 modes with the largest shares of the heat on this mesh of 1,053 wavevectors, each with its number of equivalent wavevectors, its frequency, speed and lifetime, and their joint share: branch 3 at q = (1/9, 0, 1/13), ×8, 49 cm⁻¹, 5.4 km/s, 2.5 ps, 3.9%; branch 3 at q = (1/9, 0, 0), ×4, 30 cm⁻¹, 4.6 km/s, 5.8 ps, 3.9%; branch 2 at q = (1/9, 0, 0), ×4, 19 cm⁻¹, 2.9 km/s, 9.5 ps, 2.5%; branch 3 at q = (0, 0, 1/13), ×2, 40 cm⁻¹, 5.9 km/s, 4.2 ps, 2.4%; branch 3 at q = (1/9, 1/9, 1/13), ×8, 57 cm⁻¹, 5.0 km/s, 1.7 ps, 2.1%; branch 3 at q = (1/9, 1/9, 0), ×4, 44 cm⁻¹, 4.7 km/s, 2.6 ps, 1.5%; branch 2 at q = (1/9, 0, 1/13), ×8, 26 cm⁻¹, 2.8 km/s, 3.7 ps, 1.5%; branch 1 at q = (1/9, 0, 0), ×4, 17 cm⁻¹, 2.7 km/s, 6.5 ps, 1.5%. The modes nearest Γ also stand for the longer waves that the mesh misses, so their shares, and those of the lowest frequencies, depend on the mesh. The four-phonon rates are sampled at random, so the lifetime and share of a mode that is scattered mostly that way can be far off.", "It would be 44% higher without four-phonon scattering, the same with one isotope of each element, and 1% lower by relaxation times, which treat every collision as resisting the flow. Tunnelling between modes gives 40% of it, or 0.46 W/(m K), which is left out of the shares of the heat above. Our own correction for the longest sound waves, which phono3py's mesh samples poorly, gives 6% of the conductivity. In grains of 100 nm, whose walls scatter every phonon, it is 1.12 W/(m K), or 97% as much. That includes 0.46 W/(m K) of tunnelling, which was calculated again with the walls' scattering added to the modes' widths. Of the heat in those grains, tunnelling aside, half is carried below 81 cm⁻¹ and nine tenths below 374, and the lowest three branches carry 55%. With tunnelling, the conductivity within such a grain is 0.98 W/(m K) along a, 0.98 along b and 1.40 along c. Tunnelling isn't calculated again for the mean values without four-phonon scattering and with one isotope of each element, but is held at 0.46 W/(m K).", "By the fitted force constants, the lowest optical mode at Γ is 83 cm⁻¹, moving the atoms mostly perpendicular to c, with 100% of its kinetic energy on F (100% on F2); and the lowest mode of the waves that double the cell, at Z, is 54 cm⁻¹, with 99% of its kinetic energy on F (53% on F1 and 45% on F2). A mode can be low because its atoms are heavy, so these shares needn't show which atom is held most loosely.", "At 600 K its phonons are strongly damped. Heat then also shifts their frequencies, which is left out, and can change the value by a third or more.", "A separate calculation of its harmonic spectrum, by frozen waves, found no imaginary mode at its own wavevectors.", "The remaining notes are on the crystal's structure and ground state.", "Without a U, the gap in r²SCAN of a compound with moments on an open d shell can be several times too narrow."]}, "run_times": {"this_property": ["Drawing of randomly displaced supercells: 2 s on 4 vCPUs (AMD EPYC).", "r²SCAN single point, 48 runs (spin-polarised): from 11 s (60 atoms, 2×2×2 k-mesh) to 86 s (100 atoms, 12 k-points) on 16 vCPUs (AMD EPYC), summing to 29 min.", "PBEsol+U single point, 5 runs (20 atoms, spin-polarised): from 9 s (36 k-points, light settings) to 25 s (150 k-points) on 4 vCPUs (AMD EPYC), summing to 69 s.", "PBEsol+U search for the lowest filling of the orbitals, 2 runs (20 atoms, 8 k-points, spin-polarised, light settings): 5 to 15 s each on 4 vCPUs (AMD EPYC).", "PBEsol+U relaxation (20 atoms, 36 k-points, spin-polarised, 6 steps): 18 s on 4 vCPUs (AMD EPYC).", "PBEsol+U single point with band energies, 2 runs (20 atoms, 150 k-points, spin-polarised): 10 s (bands at 45 k-points) and 13 s (bands at 17 k-points) on 16 vCPUs (AMD EPYC).", "PBEsol+U DFPT permittivity and Born charges with their ground state (20 atoms, 64 k-points, further k-points of its own for the field's response, spin-polarised): 29 s on 16 vCPUs (AMD EPYC).", "phono3py and FourPhonon, phonon Boltzmann transport with three-phonon scattering and randomly sampled four-phonon processes, after a fit of force constants to given forces (10 atoms, 1,053 three-phonon q-points): 2.8 min on 16 vCPUs (Intel Xeon).", "Together these used 8.9 vCPU-hours."]}}